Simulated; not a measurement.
{"formula": "ZrB", "space_group": "R-3m", "property": "electron–phonon coupling and superconductivity", "method": {"name": "Harmonic phonons and their coupling to the electrons by linear response in r²SCAN, without spin–orbit coupling, and then the isotropic Eliashberg equations, with an assumed μ* of 0.13, the conventional value (arXiv:cond-mat/9604124), which we take at the phonons' root mean square energy", "program": "dft", "known_error": "In our tests on 39 superconductors it gave 0.3 to 5.5 times the measured transition temperature, and typically 1.3 times, on 20 its λ was typically 1.5 times the value inferred from experiment, and a few metals that hardly superconduct, or don't, got transitions of up to 12 K."}, "notes": ["The mesh of phonons stands for a supercell 11 Å wide. The electrons' smearing of 0.4 eV, with which the phonons were calculated, can hide a weak charge-density wave. For the sums over the Fermi surface, the phonons and their coupling were interpolated onto a much denser mesh.", "A transition temperature of zero means that none was found down to 0.1 K."], "caution": "Some of these results are doubtful; see the notes after them.", "values": {"electron_phonon_coupling_lambda": 0.21, "lambda_by_the_element_that_moves": {"Zr": 0.18, "B": 0.03}, "three_lowest_branches_share_of_lambda_percent": 50, "most_strongly_coupled_share_of_the_zone_that_gives_half_of_lambda_percent": 38, "superconducting_temperature_K": 0.0, "superconducting_temperature_at_other_mu_star_K": {"0.10": 0, "0.16": 0}, "superconducting_temperature_anisotropic_K": 0.0, "sommerfeld_coefficient_with_phonon_enhancement_mJ_per_K2_per_mol_of_formula_units": 1.7, "states_of_both_spins_at_fermi_level_per_eV_per_atom": 0.3, "plasma_energy_eV": 3.8, "root_mean_square_fermi_speed_1e6_m_per_s": 0.5, "coupling_weighted_logarithmic_mean_phonon_energy_meV": 24, "coupling_weighted_root_mean_square_phonon_energy_meV": 34, "lambda_times_mean_square_phonon_energy_meV2": 240, "phonon_energy_below_which_half_of_lambda_lies_meV": 24, "highest_phonon_energy_meV": 94}, "measured": ["Measured on ZrB (cubic, Fm-3m): superconducting temperature 3.4 K (extra diffraction lines present).", "Measured on ZrB (Fm-3m): superconducting temperature 3.4 K."], "structure": {"cell": {"a": 3.192, "c": 18.924}, "sites": [["Zr", "6c", 0, 0, 0.091], ["B", "6c", 0, 0, 0.3336]], "relaxed_in": "r²SCAN", "starting_structure": "a calculated one from the Alexandria database"}, "ground_state": {"method": "r²SCAN", "program": "dft", "energy_above_hull_meV_per_atom": 35, "magnetic_order": "none"}, "notes_on_the_results": {"notes": ["With an eighth of the points on the mesh for the Fermi surface, λ comes out within 1%. The full mesh's density of states is within 3% of the converged one. The phonons' own mesh wasn't refined. The phonons were calculated directly at none of the wavevectors that would double the primitive cell, so an instability there could be missed."]}, "run_times": {"this_property": ["r²SCAN single point (4 atoms, 196 k-points): 4 s on 4 vCPUs (AMD EPYC).", "r²SCAN relaxation (4 atoms, 722 k-points, 4 steps): 8 s on 4 vCPUs (AMD EPYC).", "r²SCAN relaxation (4 atoms, 4,624 k-points, 4 steps): 8 s on 16 vCPUs (AMD EPYC).", "r²SCAN DFPT electron–phonon coupling with its ground state, Boltzmann resistivity and Eliashberg equations (4 atoms, 675 k-points, 25-point q-mesh, 12,800-point fine k- and q-mesh): 15 min on 16 vCPUs (AMD EPYC).", "Together these used 4.1 vCPU-hours."]}}